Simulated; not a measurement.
{"formula": "PbCrF5", "space_group": "C2/c", "property": "effective masses", "method": {"name": "r²SCAN+U without spin–orbit coupling or phonons, as the bare bands' conductivity masses, averaged over each edge's carriers at 300 K", "program": "The DFT code and BoltzTraP2 26.3.1"}, "notes": ["A carrier's mass is the harmonic mean over directions.", "The distance to the next band is the least at one k-point, among the states within 0.1 eV of the edge.", "The masses are averaged over magnetic domains.", "Spin–orbit coupling on its heavy atoms can change the masses markedly.", "The moments are held in their order, which a real crystal may have lost at 300 K. Another order, even of nearly the same energy, can halve or double a heavy mass.", "Values are capped at 50 mₑ. A heavier mass is only rough, and the interpolation's noise can make it far too light.", "These masses can depend strongly on the U, and with the same U two codes differed by a quarter in one of our tests. Real carriers in such a crystal may hop as small polarons, which are left out.", "The remaining notes are on the crystal's structure and ground state.", "In our tests on five chlorides and bromides, the gap in r²SCAN with a U was up to 1.5 eV too narrow. We have tested no fluoride, whose gap may be several eV too narrow.", "r²SCAN+U can choose the wrong magnetic order, or give one to a crystal that really has none."], "caution": "Some of these results are doubtful; see the notes after them.", "structure": {"cell": {"a": 8.626, "b": 6.837, "c": 7.674, "beta": 108.59}, "sites": [["Pb", "4e", 0, 0.4674, 0.25], ["Cr", "4a", 0, 0, 0], ["F", "4e", 0, 0.0589, 0.25], ["F", "8f", -0.0415, 0.2732, 0.9446], ["F", "8f", 0.2259, -0.0503, 0.5756]], "relaxed_in": "r²SCAN+U (U = 1 eV on Cr)", "starting_structure": "a calculated one from the Alexandria database"}, "values": {"electron_mass_mₑ": 2.3, "electron_masses_by_direction_mₑ": {"along c": 0.77, "normal to the bc plane": "over 50", "along b": "over 50"}, "electron_density_of_states_mass_mₑ": 8.8, "effective_density_of_conduction_states_at_300_K_per_cm3": 6.5e+20, "distance_to_the_next_conduction_band_of_its_spin_eV": 0.0, "hole_mass_mₑ": 6.5, "hole_masses_by_direction_mₑ": {"at 2° from the normal to the bc plane": 3.0, "along b": 11, "at 2° from c": 35}, "hole_density_of_states_mass_mₑ": 7.2, "effective_density_of_valence_states_at_300_K_per_cm3": 4.8e+20, "distance_to_the_next_valence_band_of_its_spin_eV": 0.03}, "ground_state": {"method": "r²SCAN+U", "program": "dft", "energy_above_hull_meV_per_atom": 40, "magnetic_order": "antiferromagnetic"}, "notes_on_the_results": {"notes": ["Electrons: 0.77 mₑ along c, 130 normal to the bc plane and 180 along b, with a harmonic mean of 2.27. Their density-of-states mass, with all bands and valleys, is 8.76 mₑ. At the edge's own wavevector, the next band of its spin lies 0.02 eV higher. Among the states within 0.1 eV of the edge, that vertical distance falls to zero.", "The magnetic cell is twice as large as the crystal's primitive cell. That folds the bands, so the next band can be the same one, brought from another wavevector.", "The remaining notes are on the crystal's structure and ground state.", "The crystal's relaxation moved far from the starting structure."], "on_the_method": {"known_error": "We have no test on magnets or on bands as narrow as its holes', whose masses depend strongly on the functional and the U, and whose real carriers often hop as small polarons."}}, "run_times": {"this_property": ["r²SCAN+U single point with band energies, 5 runs (28 atoms, 120 k-points, spin-polarised): from 70 s (bands at 71 k-points) to 4.3 min (bands at 320 k-points) on 16 vCPUs, summing to 12 min.", "BoltzTraP2, band interpolation and Boltzmann transport (28 atoms, 16 bands, 602 irreducible k-points): 7 s on 4 vCPUs (AMD EPYC).", "Together these used 3.2 vCPU-hours."]}}